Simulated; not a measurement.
{"formula": "Cu2CdGeTeS3", "space_group": "Cm", "property": "point defect", "of": {"defect": "Al on Ge's site"}, "method": {"name": "r²SCAN supercell at one k-point, searched from several starting structures in PBEsol, corrected for its size, and set against HSE06's band edges", "program": "VASP 6.6.1, with our DFT code for the band edges and the permittivity, and pydefect 0.10.1 for the correction", "known_error": "Twenty-four acceptors' levels were 0.26 eV from measured ones on average, and mostly too deep; formation energies were 0.5 eV off for Schottky and Frenkel pairs, nearly all in halides, and a like calculation of neutral oxygen vacancies was 0.8 eV off."}, "notes": ["Charges from +1 to −1 were calculated, in a supercell of 48 atoms whose images lie 10.4 Å apart. There, at one mean-value k-point, away from Γ, VASP relaxed eight defect structures with PBEsol, and then, with r²SCAN, the best at each charge that the defect held. A relaxation stops, often at its first step in the second functional, once it is predicted to gain under 4 meV more in the first or 8 meV in the second, and that gain is counted. One that runs out of steps may have up to 50 meV left. The size correction (after Kumagai and Oba) uses a static permittivity of 11.2 to 11.7 by axis, from our DFT code's perturbation theory with r²SCAN. That functional gives this crystal a direct gap of only 0.50 eV, so the permittivity is a rough one, from a coarse k-mesh that avoids the points of high symmetry.", "Only the nearest neighbours are listed, so longer bonds may be left out.", "The remaining notes are on the crystal's structure and ground state.", "r²SCAN puts Cu's and Ag's filled d levels too high, so such a compound's gap is typically 0.6 to 1.1 eV too narrow, and can close."], "caution": "Some of these results are doubtful; see the notes after them.", "values": {"host_band_gap_eV": 1.2, "stable_charges": [0, -1], "transition_levels": [{"charges": "0/-1", "above_valence_band_eV": 0.05, "below_conduction_band_eV": 1.15, "kind": "shallow acceptor"}], "formation_energy_with_fermi_level_at_valence_band_top_eV": {"0": 1.16, "-1": 1.21}, "formation_energy_with_fermi_level_in_mid_gap_eV": 0.61, "growth_for_these_energies": {"favours_the_defect": "most", "chemical_potentials_from_elements_at_0_K_eV": {"Al": -2.3, "Ge": 0.0}, "in_equilibrium_with": ["the phases into which the crystal would decompose, in its place", "solid CdTe from the Materials Project", "solid GeTe from Alexandria", "solid Cu₂CdGeS₄ from the Materials Project", "solid CuAlS₂ from the Materials Project"]}}, "structure": {"cell": {"a": 8.033, "b": 7.992, "c": 6.672, "beta": 125.58}, "sites": [["Cu", "4b", 0, 0.2234, 0], ["Cd", "2a", 0.4881, 0, 0.4547], ["Ge", "2a", 0.9656, 0, 0.4669], ["Te", "2a", 0.3575, 0, 0.7596], ["S", "2a", 0.8784, 0, 0.7346], ["S", "4b", 0.3474, 0.2754, 0.2073]], "relaxed_in": "r²SCAN", "starting_structure": "a calculated one from the Open Quantum Materials Database"}, "ground_state": {"method": "r²SCAN", "program": "our DFT code", "energy_above_hull_meV_per_atom": 41, "magnetic_order": "none"}, "notes_on_the_results": {"notes": ["Aligned by the mean electrostatic potential, HSE06's valence-band top lies 0.57 eV below r²SCAN's, and its conduction-band bottom 0.12 eV above r²SCAN's, whose gap is 0.51 eV with the supercell's settings. These values leave out spin–orbit coupling, which hardly changes the ground state's gap. Unless it is said below, a deep level stays put while those edges move, so its depth changes by that edge's shift.", "The level (0/−1) is shallow: no deeper state of its hole was found by a search that began in PBEsol, and a hydrogen-like model with a calculated band mass of 0.5 free-electron masses binds it by roughly 0.052 eV.", "At a charge of −1, it has 3 S at 2.25 Å and 1 Te at 2.58 Å, where Ge had 3 S at 2.28 Å and 1 Te at 2.56 Å.", "These energies put the crystal 41 meV per atom above its competing phases of other formulas, so it is taken as level with them, which narrows the chemical potentials' range or fixes them."]}, "run_times": {"this_property": ["Our DFT code, r²SCAN single point (8 atoms, 60 k-points): 6 s on 4 vCPUs (AMD EPYC).", "Our DFT code, HSE06 single point with band energies (8 atoms, 80 k-points, bands at 1 k-point): 44 s on 16 vCPUs (AMD EPYC).", "Our DFT code, r²SCAN single point with band energies (8 atoms, 5×5×5 k-mesh, bands at 4 k-points): 11 s on 4 vCPUs (AMD EPYC).", "Our DFT code, r²SCAN DFPT permittivity and Born charges with their ground state (8 atoms, 48 k-points): 69 s on 16 vCPUs (AMD EPYC).", "Our DFT code, r²SCAN DFPT Γ-point phonons with their ground state (8 atoms, 48 k-points): 9.9 min on 16 vCPUs (AMD EPYC).", "pydefect, finite-size charge corrections, 7 runs: 1 to 2 s each on 4 vCPUs (AMD EPYC), summing to 10 s.", "Its runs, timed or not, include those on the perfect crystal, and any on an element, but not those behind its hull of competing phases."]}}